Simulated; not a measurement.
{"formula": "Zr3Al", "space_group": "Pm-3m", "property": "electron–phonon coupling and superconductivity", "method": {"name": "Harmonic phonons and their coupling to the electrons by linear response in r²SCAN, without spin–orbit coupling, and then the isotropic Eliashberg equations, with an assumed μ* of 0.13, the conventional value (arXiv:cond-mat/9604124), which we take at the phonons' root mean square energy", "program": "dft", "known_error": "In our tests on 39 superconductors it gave 0.3 to 5.5 times the measured transition temperature, and typically 1.3 times, on 20 its λ was typically 1.5 times the value inferred from experiment, and a few metals that hardly superconduct, or don't, got transitions of up to 12 K."}, "notes": ["The mesh of phonons stands for a supercell 13 Å wide. The electrons' smearing of 0.4 eV, with which the phonons were calculated, can hide a weak charge-density wave. For the sums over the Fermi surface, the phonons and their coupling were interpolated onto a much denser mesh.", "Our own script gets the gap at 0 K, which is Δ and not 2Δ, from the isotropic transition by Mitrović's fit, the coherence length from that gap, and the penetration depth from λ and the plasma energy, as means over directions for a crystal without defects."], "caution": "Some of these results are doubtful; see the notes after them.", "structure": {"cell": {"a": 4.377}, "sites": [["Zr", "3c", 0, 0.5, 0.5], ["Al", "1a", 0, 0, 0]], "relaxed_in": "r²SCAN", "starting_structure": "a calculated one from the Materials Project"}, "values": {"electron_phonon_coupling_lambda": 0.45, "lambda_by_the_element_that_moves": {"Zr": 0.41, "Al": 0.03}, "three_lowest_branches_share_of_lambda_percent": 30, "most_strongly_coupled_share_of_the_zone_that_gives_half_of_lambda_percent": 34, "superconducting_temperature_K": 0.67, "superconducting_temperature_at_other_mu_star_K": {"0.10": 1.3, "0.16": 0.28}, "superconducting_temperature_anisotropic_K": 0.71, "superconducting_temperature_by_mcmillans_formula_K": 0.75, "superconducting_temperature_by_allen_and_dynes_formula_K": 0.76, "superconducting_gap_meV": 0.1, "london_penetration_depth_nm": 63, "coherence_length_nm": 580, "sommerfeld_coefficient_with_phonon_enhancement_mJ_per_K2_per_mol_of_formula_units": 9.1, "states_of_both_spins_at_fermi_level_per_eV_per_atom": 0.67, "plasma_energy_eV": 3.7, "root_mean_square_fermi_speed_1e6_m_per_s": 0.41, "coupling_weighted_logarithmic_mean_phonon_energy_meV": 17, "coupling_weighted_root_mean_square_phonon_energy_meV": 18, "lambda_times_mean_square_phonon_energy_meV2": 150, "phonon_energy_below_which_half_of_lambda_lies_meV": 17, "highest_phonon_energy_meV": 32}, "measured": ["Measured: superconducting temperature 0.73 K."], "ground_state": {"method": "r²SCAN", "program": "dft", "energy_above_hull_meV_per_atom": 0, "magnetic_order": "none"}, "notes_on_the_results": {"notes": ["The anisotropic transition temperature is from equations that let the gap vary over the Fermi surface, and follow the density of states away from the Fermi level. At a quarter of that temperature, the middle 90% of the states at the Fermi level have gaps of 0.091 to 0.124 meV, a spread of 31% of their mean. With a transition under 1 K, that spread is unsure, and isn't among the values.", "With an eighth of the points on the mesh for the Fermi surface, λ comes out 6% higher, and the transition 0.3 K higher. That is usually mostly the coarser mesh's own error, and no error bar. The full mesh's density of states is within 3% of the converged one. The phonons' own mesh wasn't refined. The phonons were calculated directly at none of the wavevectors that would double the primitive cell, so an instability there could be missed.", "The remaining notes are on the crystal's structure and ground state.", "Learned potentials relaxed some other structures of this formula and put them higher, and DFT didn't calculate them, so one may still be lower."]}, "run_times": {"this_property": ["r²SCAN single point (4 atoms, 108 k-points): 5 s on 4 vCPUs (Intel Xeon Platinum 8488C).", "r²SCAN relaxation, 2 runs (4 atoms, 4 steps): 7 s (2,916 k-points) and 8 s (500 k-points) on 4 vCPUs.", "r²SCAN DFPT electron–phonon coupling with its ground state, Boltzmann resistivity and Eliashberg equations (4 atoms, 9×9×9 k-mesh, 3×3×3 q-mesh, 22×22×22 fine k- and q-mesh): 11 min on 16 vCPUs (AMD EPYC).", "Together these used 3.0 vCPU-hours."]}}